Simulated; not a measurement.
{"title": "Br* + H* → HBr(g), at two neighbouring rebonded atoms at a step's foot (Si–Br and Ge–H) on Si(001)-2×1 with rebonded SB steps", "sort": "recombinative desorption", "process": "epitaxy on Si from the vapour, or its doping, pretreatment or contamination", "equation": "Br* + H* → HBr(g)", "surface": "Si(001)-2×1 with rebonded SB steps: a strip of the top layer, three dimers long, that repeats every eight surface spacings. The steps cross its dimer rows, and the lower terrace's first atoms are bonded to their edges. It is clean but for the reacting site. The site is two neighbouring rebonded atoms at a step's foot (Si and Ge), of which the first bears Br and the second H. In the equation, * marks a group on the surface.", "series": [{"series": "recombinative desorption, as the face changes (reaction: Br* + H* → HBr(g); crystal: Si; cover of the other sites: none; site's atoms: Si and Ge)", "what_changes": "the face", "here": "(001)-2×1 with rebonded SB steps, at two neighbouring rebonded atoms at a step's foot (Si–Br and Ge–H)"}, {"series": "recombinative desorption, as the reaction changes (crystal: Si; face: (001)-2×1 with rebonded SB steps; cover of the other sites: none; site: two neighbouring rebonded atoms at a step's foot; site's atoms: Si and Ge)", "what_changes": "the reaction", "here": "Br* + H* → HBr(g), at two neighbouring rebonded atoms at a step's foot (Si–Br and Ge–H)"}, {"series": "recombinative desorption, as the site's atoms change (reaction: Br* + H* → HBr(g); crystal: Si; face: (001)-2×1 with rebonded SB steps; cover of the other sites: none; site: two neighbouring rebonded atoms at a step's foot)", "what_changes": "the site's atoms", "here": "at two neighbouring rebonded atoms at a step's foot (Si–Br and Ge–H)"}, {"series": "recombinative desorption, as the cover of the other sites changes (reaction: Br* + H* → HBr(g); crystal: Si; face: (001)-2×1 with rebonded SB steps; at two neighbouring rebonded atoms at a step's foot (Si–Br and Ge–H))", "what_changes": "the cover of the other sites", "here": "none"}, {"series": "recombinative desorption, as the site changes (reaction: Br* + H* → HBr(g); crystal: Si; face: (001)-2×1 with rebonded SB steps; cover of the other sites: none; site's atoms: Si and Ge)", "what_changes": "the site", "here": "at two neighbouring rebonded atoms at a step's foot (Si–Br and Ge–H)"}], "method": {"slab": "The slab has 7 atomic layers, and was built at the bulk's r²SCAN+rVV10 lattice constants. Its lowest two layers are held, as is the underside's ending of H. The top's reconstruction and cover were chosen, and weren't tested against others. For this record DFT relaxed all but the 128 held atoms of the slab's 270 (GeSi₂₀₃H₆₅Br), in a periodic cell of 15.37 by 30.75 Å at 90° (4.73 nm²) that is 22.5 Å high.", "dft": "Plane-wave PAW DFT in our DFT code, with a cutoff of 510 eV (around which the plane waves fade out), the single k-point (0.25, 0.25), Gaussian smearing of 0.02 eV and a dipole correction. Each gas is one molecule in a box, at the same cutoff. Structures were converged on r²SCAN+rVV10's own forces, to 0.03 eV/Å unless a doubt says otherwise, by our optimiser, in which a learned potential only chooses the next point. Each energy is then a single point with a search for lower electronic states, magnetic ones included. The values in HSE06-D3(BJ), rev-vdW-DF2 and RPBE are such single points on r²SCAN+rVV10's structures, and not those methods' own minima or saddles. RPBE has no dispersion term, so can put a state that dispersion binds, as it does a large adsorbed molecule, far too high.", "search": "Paths were searched with the potential PET-MAD (PET-MAD-S 1.6, learned from r²SCAN without spin), with D3(BJ) added. From 1 choice of reacting atoms it relaxed 80 poses with the bonds half made, tried to climb from 1 of them to saddles, and drove the bonds from 10 other starts, and found 10 paths, repeats included. One of the lowest paths was then tried in DFT. A lower path, or another reaction altogether, may exist.", "zero_point_terms": "They are harmonic, from the vibrations of 9 atoms at and around the reacting bonds, with all the others held. Each is for r²SCAN+rVV10's own states, and needn't suit a method whose value is between others."}, "known_errors": ["This sort of step missed our check against measurements. Against 6 measured barriers to the desorption of H₂ from Si, Ge and diamond, and of HCl and HBr from Ge, with zero-point terms added and the lowest of our mechanisms for each, r²SCAN+rVV10 was off by 0.33 eV on average (15% of their mean size), and too high in 4. On the same structures the error was 0.34 eV (15%) in HSE06-D3(BJ), 0.43 eV (19%) in rev-vdW-DF2, 0.49 eV (21%) in RPBE. Of 8 differences over 0.3 eV between those cases, r²SCAN+rVV10 had the right sign in 8, and was off by 0.63 eV (39%) on average. Most of the references rest on desorption peaks with an assumed prefactor, and are uncertain by about 15%. The largest misses, on diamond, are each for one mechanism. ", "In 94 random steps of this kind, a second search with two to four times the tries found a path more than 0.1 eV lower, or one with no barrier, in 6, where barriers averaged 1.0 eV. Six slower ones hadn't ended, and neither search can find a mechanism that wasn't among its routes.", "On our structures, mostly of non-metals, VASP's single points repeated 133 of r²SCAN+rVV10's barriers to 0.008 eV on average (1% of their mean size), and 159 reaction energies to 0.012 eV (1%). A finer k-mesh moved such values by under 0.01 eV on average (under 1%), and by 0.17 eV at most.", "Energies are electronic ones, extrapolated to no smearing, with no zero-point, thermal or entropy terms and no spin–orbit coupling. They hold for this slab and coverage, and the slab's size wasn't varied for this case."], "doubts": ["Some of these results are doubtful; see the notes after them."], "reacting_bonds": {"site_and_mechanism": "the two groups join and leave", "bonds_to_form": ["Br270–H269"], "bonds_to_break": ["Ge24–H269"], "bonds_free_to_break_or_stay": ["Si23–Br270"]}, "outcome": "No saddle was found. The atoms were dragged into the product's bonding, and fell out of it when they were let go. So as far as it was followed, the step needs only the rise to the products apart. The rest of the way to the gas wasn't calculated.", "values": [{"quantity": "rise with no saddle", "definition": "The energy of the products apart less that of the surface before the step. r²SCAN+rVV10 found no saddle on the way. The other methods didn't test for one.", "eV": {"r²SCAN+rVV10": 2.68, "HSE06-D3(BJ)": 2.68, "rev-vdW-DF2": 2.33, "RPBE": 1.98}, "agreement": "The slab's 3 methods with dispersion span 0.35 eV, or 13% of r²SCAN+rVV10's value.", "zero_point_term_to_add_eV": {"r²SCAN+rVV10": -0.08}}, {"quantity": "reaction energy", "definition": "The energy of the products apart less that of the surface before the step. It's negative where the step releases energy. The surface after is the lowest of 3 relaxed forms.", "eV": {"r²SCAN+rVV10": 2.68, "HSE06-D3(BJ)": 2.68, "rev-vdW-DF2": 2.33, "RPBE": 1.98}, "agreement": "The slab's 3 methods with dispersion agree on the sign, and span 0.35 eV, or 13% of r²SCAN+rVV10's value. RPBE, without dispersion, has the same sign as r²SCAN+rVV10.", "zero_point_term_to_add_eV": {"r²SCAN+rVV10": -0.08}}], "notes": ["HSE06-D3(BJ)'s values are less sure, since the program warned of the surface before the step and the surface after the step (dispersion reference change)."], "states": {"about": "All of these are r²SCAN+rVV10's, unless a key names another method. An atom's number is its place in the cell, and a bonded neighbour is any atom within about 1.3 times the sum of the covalent radii, which at a saddle can be a mere contact. Energies count from the surface before the step, with any arriving gas far away. Stiff vibrations are the harmonic ones above 1300 cm⁻¹, of the atoms around the reacting bonds alone. Bader's charges are left out where their basins were doubtful, and on a slab with covalent bonds between like atoms, where their signs can mislead. Löwdin's are on another scale, and are too positive by the electrons that their orbitals miss, as their mean shows. Atoms' moments are Hirshfeld's. A slab's gap and edges are those of the whole thin slab at its k-points, surface states and underside included, so they aren't the material's own. Those points omit Γ, so they can overstate even the slab's gap, and serve only to compare states. Where a molecule has no bound empty level, its LUMO is a state of its box. The dipole is the whole cell's, and is positive where its positive end is on top.", "in_order": [{"state": "the surface before the step", "is": "a minimum", "energy_eV": 0.0, "lengths_Å": {"Br270–H269": 3.84, "Ge24–H269": 1.53, "Si23–Br270": 2.25}, "stiff_vibrations_per_cm": [2072], "bonded_neighbours_Å": {"Si23": "Br270 2.25, Si55 2.37, Si54 2.39, Si27 2.50", "Ge24": "H269 1.53, Si55 2.44, Si56 2.44, Si28 2.53", "H269": "Ge24 1.53", "Br270": "Si23 2.25"}, "loewdin_charges_e": {"Si23": 0.31, "Ge24": 0.06, "H269": 0.0, "Br270": -0.19, "mean of all atoms": 0.04}, "moments_muB": {"cell": 0.0, "Si21": -0.21, "Si8": -0.15, "Si22": 0.15, "Si7": 0.13}, "gap_eV": {"r²SCAN+rVV10": 0.37, "HSE06-D3(BJ)": 0.68}, "band_edges_from_the_vacuum_eV": {"r²SCAN+rVV10": {"highest_filled": -5.07, "lowest_empty": -4.69}, "HSE06-D3(BJ)": {"highest_filled": -5.18, "lowest_empty": -4.5}}, "dipole_e_Å": -0.4}, {"state": "the path's start", "is": "a minimum", "energy_eV": 0.0, "lengths_Å": {"Br270–H269": 3.83, "Ge24–H269": 1.53, "Si23–Br270": 2.25}}, {"state": "the path's end", "is": "no minimum, but the point to which the atoms were dragged", "energy_eV": 2.58, "lengths_Å": {"Br270–H269": 1.42, "Ge24–H269": 3.55, "Si23–Br270": 4.17}}, {"state": "the surface after the step", "is": "a minimum", "bonded_neighbours_Å": {"Si23": "Si54 2.34, Si55 2.34, Si27 2.48", "Ge24": "Si55 2.49, Si56 2.51, Si28 2.61"}, "loewdin_charges_e": {"Si23": 0.21, "Ge24": -0.12, "mean of all atoms": 0.04}, "gap_eV": {"r²SCAN+rVV10": 0.39, "HSE06-D3(BJ)": 0.66}, "band_edges_from_the_vacuum_eV": {"r²SCAN+rVV10": {"highest_filled": -5.05, "lowest_empty": -4.66}, "HSE06-D3(BJ)": {"highest_filled": -5.14, "lowest_empty": -4.48}}, "dipole_e_Å": -0.36, "other_bonds_since_the_reactants": "Si4–Si59 formed"}, {"state": "the leaving gas", "is": "a molecule of HBr", "lengths_Å": {"Br270–H269": 1.42}, "stiff_vibrations_per_cm": [2638], "bonded_neighbours_Å": {"H269": "Br270 1.42", "Br270": "H269 1.42"}, "loewdin_charges_e": {"H269": 0.22, "Br270": -0.14, "mean of all atoms": 0.04}, "homo_lumo_gap_eV": {"r²SCAN+rVV10": 6.8, "HSE06-D3(BJ)": 7.31}}]}, "structures": {"about": "Positions in Å of the reacting groups and the atoms that hold them, with the vacuum along +z. The slab is periodic in its plane, so two bonded atoms may be printed a cell apart. The minima and saddles are r²SCAN+rVV10's.", "the path's start": "Si23 7.69 10.49 13.66; Ge24 11.52 10.61 13.77; Si27 7.72 12.98 13.59; Si28 11.46 13.13 13.59; Si54 5.69 9.83 12.53; Si55 9.62 9.79 12.48; Si56 13.45 9.82 12.51; H269 11.52 10.05 15.20; Br270 7.75 9.71 15.77", "the surface after the step": "Si23 7.67 10.70 13.32; Ge24 11.49 10.41 14.12; Si27 7.73 13.16 13.57; Si28 11.49 12.97 13.64; Si54 5.65 9.80 12.56; Si55 9.68 9.78 12.53; Si56 13.35 9.80 12.55"}, "notes_on_the_results": {"doubts": ["Each slab's structure was made without spin, and wasn't made again where a single point found a lower state, to keep the steps buckled. ", "The single point of the surface before the step has a force of 0.10 eV/Å, where the run that made its structure had 0.03. That run had no spin, and the single point has moments.", "The single point of the path's start has a force of 0.10 eV/Å, where the run that made its structure had 0.01. That run had no spin, and the single point has moments."]}, "run_times": ["relaxations with the learned potential PET-MAD and D3(BJ) (270 atoms): 102 s on 8 vCPUs (Intel Xeon).", "r²SCAN+rVV10 relaxation in our DFT code, with the learned potential PET-MAD choosing the steps, 7 runs (268 to 270 atoms): 203 to 1,139 s each on 16 vCPUs (AMD EPYC, Intel Xeon).", "a run of our DFT code that needed more memory, 10 runs (268 to 270 atoms): 169 to 1,201 s each on 16 vCPUs (AMD EPYC, Intel Xeon, Intel Xeon 6975P-C).", "r²SCAN+rVV10 single point in our DFT code, with a search for lower electronic states, 9 runs (268 to 270 atoms): 514 to 4,620 s each on 32 vCPUs (AMD EPYC, AMD EPYC 9755, Intel Xeon).", "search for the step's paths with the learned potential PET-MAD and D3(BJ) (270 atoms): 1,398 s on 16 vCPUs (AMD EPYC).", "r²SCAN+rVV10 search for saddles and their ends in our DFT code, with the learned potential PET-MAD choosing the steps (270 atoms): 3,234 s on 16 vCPUs (AMD EPYC).", "r²SCAN+rVV10 relaxation of a molecule in our DFT code, with the learned potential PET-MAD choosing the steps (2 atoms): 19 s on 8 vCPUs (AMD EPYC).", "r²SCAN+rVV10 single point of a molecule in our DFT code, with a search for lower electronic states (2 atoms): 31 s on 8 vCPUs (Intel Xeon).", "rev-vdW-DF2 single point of a molecule in our DFT code, with a search for lower electronic states (2 atoms): 14 s on 8 vCPUs (Intel Xeon).", "RPBE single point of a molecule in our DFT code, with a search for lower electronic states (2 atoms): 8 s on 8 vCPUs (Intel Xeon).", "HSE06-D3(BJ) single point of a molecule in our DFT code, with a search for lower electronic states (2 atoms): 15 s on 8 vCPUs (Intel Xeon).", "rev-vdW-DF2 single point in our DFT code, with a search for lower electronic states (270 atoms): 870 s on 32 vCPUs (Intel Xeon).", "RPBE single point in our DFT code, with a search for lower electronic states, 2 runs (268 to 270 atoms): 336 to 409 s each on 16 vCPUs (AMD EPYC).", "HSE06-D3(BJ) single point in our DFT code, with a search for lower electronic states, 2 runs (268 to 270 atoms): 56 to 101 s each on one H100.", "rev-vdW-DF2 single point in our DFT code, with a search for lower electronic states (268 atoms): 1,648 s on 16 vCPUs (Intel Xeon).", "r²SCAN+rVV10 force constants by finite differences in our DFT code, 2 runs (268 to 270 atoms): 1,372 to 2,121 s each on 16 vCPUs (AMD EPYC).", "r²SCAN+rVV10 force constants by finite differences in our DFT code (2 atoms): 30 s on 8 vCPUs (Intel Xeon)."]}